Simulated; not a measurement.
{"formula": "Na2MgCl4", "space_group": "Pbam", "property": "band gap", "method": {"name": "HSE06, without phonons or spin–orbit coupling, but for the values that name the coupling", "program": "dft"}, "notes": ["HSE06's band edges were sought on its k-mesh, at points where the ground state's bands lie at or near their edges, and where its own levels pointed to a narrower gap. So a place that symmetry doesn't fix is usually taken from those bands, and is only rough.", "Coordinates of k are in the reciprocal axes of the conventional cell."], "caution": "The crystal's structure or ground state is in some doubt; see the notes after the results.", "structure": {"cell": {"a": 6.88, "b": 11.881, "c": 3.799}, "sites": [["Na", "4g", 0.0838, 0.3193, 0], ["Mg", "2b", 0, 0, 0.5], ["Cl", "4g", 0.2373, 0.0443, 0], ["Cl", "4h", 0.1218, 0.8046, 0.5]], "relaxed_in": "r²SCAN", "starting_structure": "a calculated one from the Materials Project"}, "values": {"band_gap_eV": 6.4, "gap_type": "indirect, but nearly direct", "valence_top_at": "near k = (0.09, 0.12, 0)", "conduction_bottom_at": "Γ", "least_direct_gap_eV": 6.41, "least_direct_gap_at": "Γ", "band_gap_with_spin_orbit_eV": 6.39}, "ground_state": {"method": "r²SCAN", "program": "dft", "energy_above_hull_meV_per_atom": 8, "band_gap_eV": 5.8, "magnetic_order": "none"}, "notes_on_the_results": {"notes": ["At their nearest, the two edges' k-points lie 0.10 Å⁻¹ apart.", "The gap with spin–orbit coupling is HSE06's, less the 0.01 eV that the coupling takes from the gap in r²SCAN on this structure.", "The remaining notes are on the crystal's structure and ground state.", "Learned potentials relaxed some other structures of this formula and put them higher, and DFT didn't calculate them, so one may still be lower."], "on_the_method": {"known_error": "In our tests on 19 halides to which it gave over 6 eV, HSE06 was 2 eV narrower than the measured gap on average."}}, "run_times": {"this_property": ["HSE06 single point with band energies (14 atoms, 20 k-points, bands at 7 k-points): 12 s on 16 vCPUs (AMD EPYC).", "r²SCAN+SOC single point with band energies (14 atoms, 30 k-points, with a search for the band edges over many further k-points): 15 s on 16 vCPUs (AMD EPYC).", "Together these used 7.2 vCPU-minutes.", "Of these, the runs added for a study of the band edges with spin–orbit coupling (methods run: r²SCAN+SOC) used 4.0 vCPU-minutes.", "A calculation may also rest on runs that weren't added for it."]}}